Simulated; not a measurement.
{"formula": "K3SmAs2S8", "space_group": "C2/c", "property": "relaxed structure and ground state", "method": {"name": "PBE", "program": "our DFT code", "in_general": "The crystal is relaxed with density functional theory in our DFT code, a plane-wave PAW code, using PBE, a GGA functional, with spin. DFT starts from a learned potential's guess (PET-MAD or PET-OMat) where that lies near the starting structure, and from the starting structure too where the guess goes far. A few collinear magnetic orders are tried wherever a moment survives, and the relaxation keeps the starting symmetry unless such an order lowers it. All this is at 0 K, for perfectly ordered crystals, without zero-point energy, spin–orbit coupling, a Hubbard U or long-range dispersion forces.", "caveats": ["Sm's empty 4f level may really lie below the conduction band, and narrow the gap.", "Holding 4f in the core can leave false steps in formation energy against La and Lu, which keep it in the valence. We haven't measured them in PBE. A frozen 4f shell overstates the lanthanides' contraction. In our r²SCAN tests against measured cells, insulators' volumes were typically 2% too large with Pr or Nd and 1 to 2% too small with Dy to Tm, against 0.5% too large with Y, La or Lu.", "Our PAW files hold the 4f electrons of Sm in the core, as those of a trivalent ion, so its 4f moments and levels are left out unless a method treats that shell by name."]}, "notes": ["Sm is calculated as trivalent, with its 4f electrons held in the core, so their moment and levels are left out. Its PAW file is pslibrary's, regenerated by Quantum ESPRESSO 7.5's atomic code with an added f projector that was set by agreement with VASP.", "Holding 4f in the core can leave false steps in formation energy against La and Lu, which keep it in the valence. We haven't measured them in PBE. A frozen 4f shell overstates the lanthanides' contraction. In our r²SCAN tests against measured cells, insulators' volumes were typically 2% too large with Pr or Nd and 1 to 2% too small with Dy to Tm, against 0.5% too large with Y, La or Lu. Sm's empty 4f level may really lie below the conduction band, and narrow the gap."], "values": {"volume_Å3_per_atom": 29.57, "density_g_per_cm3": 2.7, "formation_energy_eV_per_atom": -0.923, "band_gap_eV": 1.69, "least_direct_gap_eV": 1.83, "magnetic_order_without_4f_moments": "none"}, "structure": {"cell": {"a": 10.562, "b": 19.46, "c": 9.117, "beta": 117.89}, "sites": [["K", "4a", 0, 0, 0], ["K", "4e", 0, 0.2457, 0.25], ["K", "4e", 0, 0.4972, 0.25], ["Sm", "4e", 0, 0.7429, 0.25], ["As", "8f", 0.2178, 0.3744, 0.1011], ["S", "8f", 0.0144, 0.355, 0.526], ["S", "8f", 0.183, 0.1789, 0.6584], ["S", "8f", 0.2015, 0.1737, 0.0573], ["S", "8f", 0.2466, 0.0161, 0.8725]], "relaxed_in": "PBE", "starting_structure": "a measured one from the Crystallography Open Database", "before_relaxation": {"space_group": "C2/c", "cell": {"a": 10.374, "b": 18.823, "c": 8.848, "beta": 117.01}, "sites": [["K", "4a", 0, 0, 0], ["K", "4e", 0, 0.2362, 0.25], ["K", "4e", 0, 0.495, 0.25], ["Sm", "4e", 0, 0.743, 0.25], ["As", "8f", 0.218, 0.3769, 0.104], ["S", "8f", 0.0129, 0.3562, 0.5177], ["S", "8f", 0.1835, 0.1768, 0.6524], ["S", "8f", 0.2008, 0.1718, 0.0593], ["S", "8f", 0.2461, 0.0115, 0.8716]]}}, "measured": ["Measured at 220 K: a = 10.374 Å, b = 18.823 Å, c = 8.848 Å and β = 117.01° (Wu et al., Inorganic Chemistry, 2006; COD 4332844). The relaxed volume is 7.6% larger. In the measured cell, the relaxed fractional coordinates put every atom within 0.18 Å of its measured place."], "notes_on_the_results": {"notes": ["Relaxed K₃SmAs₂S₈: space group C2/c, 28 atoms in the primitive cell, 29.57 Å³ per atom, 2.70 g/cm³", "Neighbours: K1 has 8 S (4 at 3.18 to 3.33 and 4 at 3.90 to 3.92 Å). K2 and K3 have 8 S at 3.24 to 3.70 Å [more S from 4.43 Å]. Sm has 8 S at 2.85 to 3.11 Å. As has 4 S (1 at 2.16 and 3 at 2.20 Å) [AsS₄ tetrahedron, angles 105 to 113°]. S1 and S2 have 1 As at 2.20 Å, 1 Sm at 2.85 to 2.87 Å and 3 K at 3.24 to 3.92 Å. S3 has 1 As at 2.20 Å, 2 Sm at 3.07 and 3.11 Å and 2 K at 3.62 and 3.90 Å. S4 has 1 As at 2.16 Å and 4 K at 3.18 to 3.36 Å. The shortest K–As distance is 3.86 Å.", "DFT ends in this structure both from the starting structure and from a learned potential's guess.", "Formation energy: −0.923 eV per atom, from bcc K (space group Im-3m), rhombohedral Sm (space group R-3m), grey As (space group R-3m) and orthorhombic S₈ (space group Fddd).", "Magnetism: no moments survive from a start with parallel spins. Sm's 4f moment is left out, since its 4f electrons are held in the core.", "Band gap (PBE): 1.69 eV, indirect, from the zone-boundary point k = (0, 1, 0) to Γ. The least direct gap is 1.83 eV, at the zone-boundary point k = (0, 1, 0). Here k is in the reciprocal axes of the conventional cell."]}, "run_times": {"this_calculation": ["The learned potential PET-OMat, first guess at the structure, which DFT may not use (28 atoms): 13 s on 4 vCPUs (AMD EPYC).", "Our DFT code, PBE single point, 2 runs (28 atoms, 16 k-points, spin-polarised): 83 to 87 s each on 4 vCPUs (AMD EPYC).", "Our DFT code, PBE single point (28 atoms, 48 k-points): 9 s on 16 vCPUs (AMD EPYC).", "Our DFT code, PBE relaxation, 2 runs (28 atoms): 19 s (12 k-points, 6 steps) and 86 s (16 k-points, 7 steps) on 16 vCPUs.", "Our DFT code, PBE single point with band energies (28 atoms, 16 k-points, bands at 44 k-points): 13 s on 16 vCPUs (AMD EPYC).", "Our DFT code, PBE single point with band energies (28 atoms, 16 k-points, bands at 10 k-points): 25 s on 4 vCPUs (AMD EPYC).", "Together these used 48 vCPU-minutes."]}}